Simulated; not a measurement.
{"formula": "Ca4As3", "space_group": "Pbam", "property": "band gap", "method": {"name": "HSE06, without phonons or spin–orbit coupling, but for the values that name the coupling", "program": "our DFT code", "known_error": "In our tests on 150 semiconductors to which it gave 1 to 4 eV, HSE06 missed the measured gap by 0.3 eV on average, and was up to about 1 eV too narrow in ionic ones."}, "notes": ["Coordinates of k are in the reciprocal axes of the conventional cell."], "values": {"band_gap_eV": 1.13, "gap_type": "indirect", "valence_top_at": "Γ", "conduction_bottom_at": "zone-boundary point k = (0, 0, 0.5)", "least_direct_gap_eV": 1.4, "least_direct_gap_at": "zone-boundary point k = (0, 0, 0.5)", "band_gap_with_spin_orbit_eV": 1.12}, "structure": {"cell": {"a": 11.48, "b": 12.018, "c": 10.346}, "sites": [["Ca", "4e", 0, 0, 0.1852], ["Ca", "4g", 0.1014, 0.2929, 0], ["Ca", "4g", 0.2261, 0.5766, 0], ["Ca", "4h", 0.1247, 0.1365, 0.5], ["Ca", "8i", 0.0938, 0.7357, 0.2725], ["Ca", "8i", 0.1762, 0.4338, 0.3235], ["As", "4f", 0, 0.5, 0.1218], ["As", "4g", 0.1394, 0.8571, 0], ["As", "4h", 0.0388, 0.5975, 0.5], ["As", "4h", 0.1354, 0.8864, 0.5], ["As", "8i", 0.1631, 0.1763, 0.2335]], "relaxed_in": "r²SCAN+rVV10", "starting_structure": "a measured one from the Crystallography Open Database"}, "ground_state": {"method": "r²SCAN+rVV10", "program": "our DFT code", "energy_above_hull_meV_per_atom": 0, "band_gap_eV": 0.75, "magnetic_order": "none"}, "notes_on_the_results": {"notes": ["The gap with spin–orbit coupling is HSE06's, less the 0.01 eV that the coupling takes from the gap in r²SCAN on this structure.", "The remaining notes are on the crystal's structure and ground state.", "An estimate puts this formula's other structure higher. It rests on a stored DFT result in ABINIT's r²SCAN, shifted by a fit to the scale of our DFT code's r²SCAN+rVV10. Only the shift depends on a structure that a learned potential relaxed."]}, "run_times": {"this_property": ["Our DFT code, HSE06 single point with band energies (56 atoms, 4 k-points, bands at 1 k-point): 41 s on 32 vCPUs (AMD EPYC).", "Our DFT code, r²SCAN single point (56 atoms, 8 k-points): 45 s on 4 vCPUs (AMD EPYC).", "Our DFT code, r²SCAN single point (56 atoms, 36 k-points): 40 s on 16 vCPUs (AMD EPYC).", "Our DFT code, r²SCAN single point with band energies, 2 runs (56 atoms, 3×3×3 k-mesh): 30 s (bands at 8 k-points) and 70 s (bands at 42 k-points) on 16 vCPUs (AMD EPYC).", "Our DFT code, r²SCAN+SOC single point with band energies (56 atoms, 3×3×3 k-mesh, with a search for the band edges over many further k-points): 4.4 min on 16 vCPUs (AMD EPYC).", "Together these used 2.2 vCPU-hours.", "Of these, the runs added for a study of the band edges with spin–orbit coupling (methods run: r²SCAN, r²SCAN+SOC) used 1.9 vCPU-hours.", "A calculation may also rest on runs that weren't added for it."]}}